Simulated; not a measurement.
{"formula": "BiCdF6", "space_group": "P-31c", "property": "Bader charges", "method": {"name": "r²SCAN, with Bader's analysis of the density", "program": "our DFT code", "known_error": "In our tests on over 100 crystals, our DFT code's and VASP's mean charges of an element differed by 0.01 e in the median, and by about 0.3 e at most, in perchlorates, where our DFT code's match a calculation with all the electrons."}, "notes": ["A Bader charge is not an oxidation state: in a salt it's usually smaller, and in an alloy it also counts how the atoms share the space.", "Our own script averages the atoms' charges, and gives any maximum of the density on a bond between two like atoms of a non-metal or metalloid to those atoms.", "The values leave out spin–orbit coupling.", "The remaining notes are on the crystal's structure and ground state.", "r²SCAN can choose the wrong magnetic order, or give one to a crystal that really has none."], "caution": "The crystal's structure or ground state is in some doubt; see the notes after the results.", "structure": {"cell": {"a": 5.387, "c": 10.511}, "sites": [["Bi", "2b", 0, 0, 0], ["Cd", "2c", "1/3", "2/3", 0.25], ["F", "12i", 0.0222, 0.3294, 0.1209]], "relaxed_in": "r²SCAN", "starting_structure": "a calculated one from the Alexandria database"}, "values": {"mean_charges_e": {"Bi": 2.58, "Cd": 1.57, "F": -0.69}, "mean_basin_volumes_Å3": {"Bi": 14.7, "Cd": 14.5, "F": 16.8}}, "ground_state": {"method": "r²SCAN", "program": "our DFT code", "energy_above_hull_meV_per_atom": 73, "magnetic_order": "antiferromagnetic", "kind_of_order_is_decided_in_this_method": false}, "notes_on_the_results": {"notes": ["The remaining notes are on the crystal's structure and ground state.", "The magnetic order is undecided, since the lowest states are too close to rank with confidence.", "The ground state's band edges weren't searched for again with spin–orbit coupling, so its gap with that may be too wide.", "In r²SCAN, a gap as narrow as this crystal's is often half the real one, or less.", "By the formula's charges, its Bi has a partly filled s shell, so in the real crystal those ions may split into two valences, and have no moments. In our tests the lowest forms of BaBiO₃, SrBiO₃ and BiO₂ had two Bi sites and no moments."]}, "run_times": {"this_property": ["Our DFT code, r²SCAN single point with Bader charges (32 atoms, 250 k-points, spin-polarised): 59 s on 16 vCPUs (AMD EPYC)."]}}